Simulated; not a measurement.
{"formula": "K7SrGd2B15O30", "space_group": "R32", "property": "effective masses", "method": {"name": "r²SCAN without spin–orbit coupling or phonons, as the bare bands' conductivity masses, averaged over each edge's carriers at 300 K", "program": "The DFT code and BoltzTraP2 26.3.1", "known_error": "We have no test on magnets or on bands as narrow as its holes', whose masses depend strongly on the functional, and whose real carriers often hop as small polarons."}, "notes": ["A carrier's mass is the harmonic mean over directions.", "The distance to the next band is the least at one k-point, among the states within 0.1 eV of the edge.", "A density-of-states mass is that of one band with both spins which would hold as many carriers.", "Spin–orbit coupling on its heavy atoms can change the masses markedly.", "The moments are held in their order, which a real crystal may have lost at 300 K. Another order, even of nearly the same energy, can halve or double a heavy mass.", "Coordinates of k are in the reciprocal axes of the conventional cell.", "The remaining notes are on the crystal's structure and ground state.", "The gap in r²SCAN is typically 20 to 30% too narrow, by our tests.", "r²SCAN can choose the wrong magnetic order, or give one to a crystal that really has none."], "caution": "Some of these results are doubtful; see the notes after them.", "structure": {"cell": {"a": 13.175, "c": 15.469}, "sites": [["K", "3a", 0, 0, 0], ["K", "9d", 0.4867, 0, 0], ["K", "9e", 0.4651, 0, 0.5], ["Sr", "3b", 0, 0, 0.5], ["Gd", "6c", 0, 0, 0.2719], ["B", "9d", 0.746, 0, 0], ["B", "18f", 0.0799, 0.5478, 0.2829], ["B", "18f", 0.1, 0.8715, 0.1307], ["O", "18f", 0.004, 0.8136, 0.0773], ["O", "18f", 0.0055, 0.4739, 0.2182], ["O", "18f", 0.038, 0.5999, 0.339], ["O", "18f", 0.043, 0.1446, 0.622], ["O", "18f", 0.0599, 0.1653, 0.196]], "relaxed_in": "r²SCAN", "starting_structure": "a measured one from the Crystallography Open Database"}, "values": {"electron_mass_mₑ": 0.65, "electron_masses_by_direction_mₑ": {"in the ab plane": 0.66, "along c": 0.63}, "electron_density_of_states_mass_mₑ": 0.58, "effective_density_of_conduction_states_at_300_K_per_cm3": 1.1e+19, "conduction_bottom_at": "Γ", "distance_to_the_next_conduction_band_of_its_spin_eV": 0.47, "distance_to_the_conduction_bottom_of_the_other_spin_eV": 0.01, "hole_mass_mₑ": 3.6, "hole_masses_by_direction_mₑ": {"in the ab plane": 3.5, "along c": 3.7}, "hole_density_of_states_mass_mₑ": 6.8, "effective_density_of_valence_states_at_300_K_per_cm3": 4.5e+20, "valence_top_at": "near k = (0, 0.06, 0.11)", "distance_to_the_next_valence_band_of_its_spin_eV": 0.0, "distance_to_the_valence_top_of_the_other_spin_eV": 0.18}, "ground_state": {"method": "r²SCAN", "program": "dft", "energy_above_hull_meV_per_atom": 5, "magnetic_order": "ferromagnetic", "kind_of_order_is_decided_in_this_method": false}, "notes_on_the_results": {"notes": ["HSE06 puts the valence top at Γ, so the holes' masses may differ from these.", "The remaining notes are on the crystal's structure and ground state.", "The magnetic order is undecided, since the lowest states are too close to rank with confidence. The spins lie 7.1 Å or more apart and hardly couple, so they would be paramagnetic at all but the lowest temperatures."]}, "run_times": {"this_property": ["r²SCAN single point with band energies, 9 runs (55 atoms, 54 k-points, spin-polarised): from 41 s (bands at 1 k-point) to 6.3 min (bands at 160 k-points) on 16 vCPUs (AMD EPYC), summing to 37 min.", "BoltzTraP2, band interpolation and Boltzmann transport (55 atoms, 17 bands, 351 irreducible k-points): 4 s on 4 vCPUs (Intel Xeon).", "Together these used 9.8 vCPU-hours."]}}